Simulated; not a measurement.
{"formula": "Ca2GeSe3", "space_group": "Immm", "property": "spin–orbit splittings at the band edges", "method": {"name": "r²SCAN with spin–orbit coupling", "program": "dft", "known_error": "In our tests on 11 semiconductors with no atom heavier than tellurium, r²SCAN's split-off energies were typically 5% under the measured ones (in Carrier and Wei, arXiv:cond-mat/0403409), while its gaps are usually too narrow, and its spin splittings have had only one test against measurement (Sakano et al., arXiv:1205.3005)."}, "notes": ["The bands, and so the gap, were made self-consistent with spin–orbit coupling, with no atom moved.", "The crystal has an inversion, which with time reversal keeps every level twofold, so no band's spins are split.", "Coordinates of k are in the reciprocal axes of the conventional cell.", "The remaining notes are on the crystal's structure and ground state.", "The gap in r²SCAN+rVV10 is typically 20 to 30% too narrow, by our tests."], "values": {"r²SCAN_gap_without_the_coupling_eV": 1.57, "r²SCAN_gap_with_the_coupling_eV": 1.55, "valence_top_at": "near k = (0.12, 0.5, 0.5)", "conduction_bottom_at": "zone-boundary point k = (0.5, 0.5, 0)", "valence_spin_splitting_meV": 0, "valence_spin_splitting_coefficient_α_eV_Å": 0, "conduction_spin_splitting_meV": 0, "conduction_spin_splitting_coefficient_α_eV_Å": 0}, "structure": {"cell": {"a": 4.121, "b": 5.812, "c": 12.395}, "sites": [["Ca", "4i", 0, 0, 0.3336], ["Ge", "2a", 0, 0, 0], ["Se", "2d", 0.5, 0, 0.5], ["Se", "4j", 0.5, 0, 0.1613]], "relaxed_in": "r²SCAN+rVV10", "starting_structure": "a calculated one from the Alexandria database"}, "ground_state": {"method": "r²SCAN+rVV10", "program": "dft", "energy_above_hull_meV_per_atom": 68, "magnetic_order": "none"}, "notes_on_the_results": {"notes": ["Without the coupling, neither edge is a threefold level that lies clear of the other bands, so no split-off energy is given."]}, "run_times": {"this_property": ["r²SCAN single point, 2 runs (6 atoms): 5 s (64 k-points) and 12 s (243 k-points) on 4 vCPUs (AMD EPYC).", "r²SCAN single point with band energies, 4 runs (6 atoms, 64 k-points): from 9 s (bands at 51 k-points) to 14 s (bands at 64 k-points) on 4 vCPUs (AMD EPYC), summing to 45 s.", "r²SCAN+SOC single point with band energies (6 atoms, 64 k-points, with a search for the band edges over many further k-points): 10 s on 16 vCPUs (AMD EPYC).", "Together these used 6.8 vCPU-minutes."]}}